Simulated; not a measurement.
{"formula": "Ag2VO2(AsO4)", "space_group": "P-1", "property": "phonon spectrum", "method": {"name": "harmonic phonons by finite displacements in r²SCAN", "program": "The DFT code for the forces and phonopy 4.13 for the interpolation, with our own scripts for the force constants and sums", "known_error": "In our tests of r²SCAN on insulators without moments, the highest optical frequency at Γ, without any longitudinal shift, was typically 1.3% from the measured one (91 crystals) and the entropy at 298 K 1.2% (62), with nine in ten within about 6 and 4%, but one soft polar mode was 30% too low."}, "notes": ["The force constants are from frozen waves at 8 distinct wavevectors, on a superlattice that is at least 12 Å across.", "The LO–TO splitting is from Born charges and ε∞ found by perturbation theory with r²SCAN.", "The optical frequencies at Γ are without the shift of the longitudinal modes.", "The sums over the modes are given whether or not the crystal survives to each temperature, and leave out anharmonicity and thermal expansion.", "An instability between the calculated wavevectors could be missed, as could a weak one to a uniform strain.", "The Debye temperature is that of a Debye spectrum with the same mean frequency, and can lie far from the usual one, which rests on the sound waves.", "The dispersion's lines are in the reciprocal axes of the conventional cell, and run from Γ up to the wave that doubles the primitive cell. A point with * is interpolated, which is least sure for the lowest branches, and can make a real mode imaginary. At ζ = 0 the longitudinal modes have their shift for that direction.", "Wavevectors q are in the reciprocal axes of the conventional cell.", "The remaining notes are on the crystal's structure and ground state.", "r²SCAN puts Cu's and Ag's filled d levels too high, so such a compound's gap is typically 0.8 to 1.5 eV too narrow, and can close."], "caution": "The crystal's structure or ground state is in some doubt; see the notes after the results.", "values": {"has_imaginary_modes": false, "highest_frequency_cm-1": 970, "optical_frequencies_at_gamma_cm-1": [26, 33, 41, 45, 51, 52, 53, 62, 66, 97, 115, 116, 134, 142, 153, 160, 171, 174, 177, 185, 187, 209, 220, 223, 248, 263, 265, 304, 325, 332, 338, 351, 361, 377, 383, 389, 401, 403, 410, 415, 438, 448, 449, 503, 517, 709, 749, 775, 779, 779, 785, 810, 824, 853, 870, 935, 951], "highest_longitudinal_frequency_at_gamma_cm-1": 967, "frequencies_at_zone_boundary_cm-1": {"q = (1/2, 0, 1/2)": [18, 26, 42, 44, 47, 50, 55, 58, 66, 81, 95, 101, 104, 124, 125, 133, 138, 141, 151, 159, 164, 173, 182, 193, 211, 233, 234, 248, 267, 292, 311, 322, 324, 331, 351, 362, 388, 388, 399, 401, 414, 420, 422, 424, 468, 470, 508, 527, 721, 754, 758, 778, 794, 820, 839, 845, 860, 875, 936, 954], "q = (0, 0, 1/2)": [18, 30, 32, 38, 43, 51, 53, 55, 58, 64, 73, 73, 110, 112, 125, 132, 134, 154, 157, 170, 176, 178, 184, 192, 210, 213, 226, 230, 235, 298, 304, 322, 333, 351, 356, 360, 377, 390, 391, 402, 406, 416, 418, 435, 438, 459, 504, 514, 739, 768, 774, 778, 781, 807, 822, 833, 857, 865, 940, 964], "q = (0, 1/2, 1/2)": [19, 29, 34, 35, 52, 54, 59, 60, 81, 85, 91, 95, 105, 114, 122, 123, 132, 138, 147, 166, 175, 176, 183, 195, 199, 200, 218, 245, 247, 309, 312, 321, 328, 330, 357, 371, 382, 390, 390, 405, 407, 414, 416, 431, 436, 454, 511, 518, 736, 762, 774, 777, 780, 783, 803, 845, 861, 864, 933, 967], "q = (1/2, 1/2, 0)": [21, 34, 34, 42, 42, 45, 52, 53, 60, 72, 88, 98, 105, 120, 125, 132, 134, 150, 159, 160, 172, 192, 198, 202, 210, 235, 236, 256, 269, 276, 308, 320, 321, 339, 365, 366, 370, 379, 394, 395, 404, 411, 423, 432, 457, 490, 508, 522, 725, 747, 767, 769, 796, 822, 839, 844, 853, 858, 940, 958], "q = (1/2, 0, 0)": [25, 29, 32, 41, 44, 48, 57, 58, 74, 86, 89, 99, 106, 111, 123, 125, 132, 157, 163, 164, 172, 182, 184, 194, 198, 221, 236, 257, 281, 281, 292, 320, 321, 346, 366, 369, 370, 385, 394, 399, 412, 412, 429, 438, 461, 478, 508, 524, 721, 749, 766, 775, 797, 817, 838, 844, 866, 874, 936, 955], "q = (0, 1/2, 0)": [25, 29, 34, 35, 45, 46, 54, 56, 58, 72, 84, 100, 100, 113, 116, 131, 146, 147, 153, 166, 168, 177, 182, 190, 196, 212, 221, 249, 273, 276, 297, 313, 326, 351, 358, 373, 379, 388, 391, 406, 406, 408, 410, 431, 444, 449, 503, 542, 716, 749, 766, 778, 779, 797, 821, 824, 854, 866, 950, 954], "q = (1/2, 1/2, 1/2)": [26, 26, 37, 41, 42, 49, 50, 59, 62, 72, 84, 92, 107, 123, 126, 139, 148, 153, 157, 160, 167, 185, 186, 208, 215, 221, 240, 245, 265, 286, 314, 319, 333, 333, 358, 362, 372, 388, 391, 396, 408, 412, 424, 424, 461, 482, 511, 524, 719, 753, 761, 770, 797, 817, 842, 844, 855, 861, 938, 957]}, "dispersion_cm-1": {"(ζ, 0, 0)": {"ζ = 0": [0, 0, 0, 26, 37, 41, 46, 51, 52, 53, 63, 66, 97, 115, 120, 135, 142, 153, 160, 171, 174, 182, 185, 188, 209, 222, 223, 248, 263, 266, 304, 332, 338, 340, 353, 377, 379, 383, 389, 403, 409, 415, 438, 448, 448, 469, 503, 518, 721, 749, 775, 779, 785, 810, 824, 853, 860, 873, 941, 951], "ζ = 1/4*": [21, 27, 30, 36, 40, 50, 53, 56, 57, 65, 84, 91, 102, 119, 124, 133, 135, 149, 156, 160, 168, 174, 183, 195, 213, 223, 233, 252, 266, 273, 296, 324, 334, 342, 361, 368, 380, 387, 393, 397, 409, 429, 434, 443, 444, 467, 515, 517, 721, 749, 770, 775, 793, 819, 821, 853, 864, 873, 938, 953], "ζ = 1/2": [25, 29, 32, 41, 44, 48, 57, 58, 74, 86, 89, 99, 106, 111, 123, 125, 132, 157, 163, 164, 172, 182, 184, 194, 198, 221, 236, 257, 281, 281, 292, 320, 321, 346, 366, 369, 370, 385, 394, 399, 412, 412, 429, 438, 461, 478, 508, 524, 721, 749, 766, 775, 797, 817, 838, 844, 866, 874, 936, 955]}, "(0, ζ, 0)": {"ζ = 0": [0, 0, 0, 26, 34, 41, 49, 52, 53, 53, 66, 66, 97, 115, 117, 135, 142, 153, 167, 171, 174, 177, 185, 189, 209, 223, 224, 249, 263, 265, 304, 326, 332, 338, 351, 362, 377, 383, 392, 403, 407, 409, 415, 438, 448, 449, 503, 542, 709, 749, 775, 779, 779, 796, 819, 824, 853, 870, 951, 954], "ζ = 1/4*": [17, 24, 29, 39, 41, 44, 47, 49, 57, 64, 71, 76, 108, 110, 117, 131, 142, 151, 164, 170, 171, 176, 184, 189, 203, 217, 222, 248, 268, 271, 301, 318, 327, 348, 356, 366, 379, 384, 393, 403, 407, 410, 412, 435, 445, 449, 503, 542, 712, 749, 770, 779, 779, 797, 820, 824, 854, 868, 951, 954], "ζ = 1/2": [25, 29, 34, 35, 45, 46, 54, 56, 58, 72, 84, 100, 100, 113, 116, 131, 146, 147, 153, 166, 168, 177, 182, 190, 196, 212, 221, 249, 273, 276, 297, 313, 326, 351, 358, 373, 379, 388, 391, 406, 406, 408, 410, 431, 444, 449, 503, 542, 716, 749, 766, 778, 779, 797, 821, 824, 854, 866, 950, 954]}, "(0, 0, ζ)": {"ζ = 0": [0, 0, 0, 26, 36, 41, 47, 52, 53, 62, 66, 67, 97, 115, 125, 142, 152, 153, 161, 171, 174, 177, 185, 193, 209, 220, 223, 248, 263, 270, 304, 326, 338, 341, 359, 362, 377, 383, 390, 401, 405, 409, 415, 438, 448, 450, 503, 517, 749, 775, 776, 779, 780, 799, 824, 826, 853, 870, 951, 954], "ζ = 1/4*": [13, 24, 26, 33, 39, 46, 48, 51, 55, 63, 69, 71, 97, 113, 122, 138, 147, 150, 159, 170, 175, 178, 187, 193, 210, 219, 225, 237, 246, 281, 312, 324, 334, 345, 357, 362, 376, 385, 392, 401, 407, 412, 416, 437, 441, 456, 503, 516, 744, 769, 776, 778, 781, 803, 822, 830, 855, 868, 943, 962], "ζ = 1/2": [18, 30, 32, 38, 43, 51, 53, 55, 58, 64, 73, 73, 110, 112, 125, 132, 134, 154, 157, 170, 176, 178, 184, 192, 210, 213, 226, 230, 235, 298, 304, 322, 333, 351, 356, 360, 377, 390, 391, 402, 406, 416, 418, 435, 438, 459, 504, 514, 739, 768, 774, 778, 781, 807, 822, 833, 857, 865, 940, 964]}}, "density_of_states": {"bin_width_cm-1": 50, "percent_of_modes": [10, 10, 9, 11, 6, 4, 6, 9, 9, 2, 3, 0, 0, 0, 2, 6, 5, 3, 2, 2]}, "mean_frequency_cm-1": 350, "mean_frequency_by_element_cm-1": {"Ag": 77, "V": 355, "As": 324, "O": 445}, "debye_temperature_of_the_mean_frequency_K": 672, "widest_gap_cm-1": 167, "branch_groups": [{"branches": 46, "range_cm-1": [0, 492], "kinetic_energy_percent": {"O": 53, "Ag": 26, "V": 10, "As": 10}}, {"branches": 2, "range_cm-1": [503, 542], "kinetic_energy_percent": {"O": 78, "V": 11, "As": 11}}, {"branches": 10, "range_cm-1": [709, 879], "kinetic_energy_percent": {"O": 84, "As": 11}}, {"branches": 2, "range_cm-1": [933, 970], "kinetic_energy_percent": {"O": 77, "V": 22}}], "zero_point_energy_meV_per_atom": 65.1, "vibrational_free_energy_meV_per_atom": {"50 K": 64, "100 K": 61, "200 K": 46, "298 K": 23, "600 K": -81, "1000 K": -275}, "vibrational_entropy_J_per_K_mol_atoms": {"50 K": 4.3, "100 K": 9.6, "200 K": 18.5, "298 K": 25.5, "600 K": 40.3, "1000 K": 52.4}, "isochoric_heat_capacity_J_per_K_mol_atoms": {"50 K": 5.6, "100 K": 10.0, "200 K": 15.8, "298 K": 19.0, "600 K": 22.9, "1000 K": 24.1}, "isochoric_specific_heat_at_298_K_J_per_g_K": 0.435, "mean_on_site_force_constant_N_per_m": {"Ag": 67, "V": 576, "As": 735, "O": 251}, "rms_displacement_along_one_axis_at_298_K_Å": {"Ag": 0.197, "V": 0.095, "As": 0.091, "O": 0.12}, "rms_displacement_along_one_axis_at_0_K_Å": {"Ag": 0.057, "V": 0.041, "As": 0.036, "O": 0.062}, "rms_displacement_by_axis_at_298_K_Å": {"Ag": {"a": 0.176, "b": 0.175, "c": 0.212}, "V": {"a": 0.08, "b": 0.107, "c": 0.094}, "As": {"a": 0.073, "b": 0.103, "c": 0.09}, "O": {"a": 0.109, "b": 0.127, "c": 0.121}}}, "structure": {"cell": {"a": 6.424, "b": 6.376, "c": 7.098, "alpha": 92.69, "beta": 115.85, "gamma": 89.47}, "sites": [["Ag", "2i", 0.1098, 0.3851, 0.2106], ["Ag", "2i", 0.3136, 0.5956, 0.6514], ["V", "2i", 0.1196, 0.08, 0.7296], ["As", "2i", 0.3461, 0.8504, 0.1906], ["O", "2i", 0.0022, 0.7952, 0.4999], ["O", "2i", 0.1653, 0.9966, 0.2579], ["O", "2i", 0.2103, 0.2685, 0.9083], ["O", "2i", 0.2259, 0.8114, 0.926], ["O", "2i", 0.3963, 0.6191, 0.3075], ["O", "2i", 0.4075, 0.0053, 0.7201]], "relaxed_in": "r²SCAN", "starting_structure": "a calculated one from the Materials Project"}, "ground_state": {"method": "r²SCAN", "program": "dft", "energy_above_hull_meV_per_atom": 1, "magnetic_order": "none"}, "notes_on_the_results": {"notes": ["The zone's boundary is listed only where a wave doubles the cell. The softest mode there has 95% of its kinetic energy on Ag. Ag moves furthest.", "The remaining notes are on the crystal's structure and ground state.", "The crystal's relaxation moved far from the starting structure."]}, "run_times": {"this_property": ["r²SCAN single point, 271 runs: from 17 s (20 atoms, 144 k-points) to 71 s (40 atoms, 72 k-points) on 16 vCPUs (AMD EPYC), summing to 3.5 h.", "r²SCAN DFPT permittivity and Born charges with their ground state (20 atoms, 72 k-points, further k-points of its own for the field's response): 48 s on 16 vCPUs (AMD EPYC).", "phonopy, phonon spectrum and thermal properties from given force constants (20 atoms): 10 s on 4 vCPUs (AMD EPYC).", "phonopy, phonon density of states from given force constants (20 atoms): 5 s on 4 vCPUs (AMD EPYC).", "phonopy, phonon dispersion from given force constants (20 atoms): 2 s on 4 vCPUs (AMD EPYC).", "Together these used 55 vCPU-hours."]}}